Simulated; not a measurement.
{"series": "Rh(CH2CHCH2)2* → Rh(CH2CHCH2)(CH2CHCH)* + H*, on the clean faces of conductors", "what_changes": "the face", "about": "These values are gathered from the members' own records, and the series may have further members that aren't given here. A pair of members is compared in the methods that have both. The methods disagree on it if two put it in opposite orders, each by more than any stated margin, and it's otherwise too close to tell if one is within that margin. Signs are counted likewise. A percentage is null where the mean size is within the margin. Agreement between methods doesn't show that they're right.", "quantities": [{"quantity": "the reaction's energy, in eV", "methods_and_checks": ["Plane-wave PAW DFT. rev-vdW-DF2 made the structures and vibrations, from starts that learned potentials proposed, and r²SCAN+rVV10, optB88-vdW and RPBE are single points on those structures. optB88-vdW is close kin to rev-vdW-DF2, so their agreement shows little, and RPBE has no dispersion, so it binds large fragments too weakly. A star marks what is adsorbed. Each fragment is alone in its cell on a clean face, where a film that grows is crowded and rough. Energies are electronic, with no zero-point energy unless they say so. Against 9 binding energies of H, O and small molecules on Ru, Rh and Ir, derived from measurements, the mean absolute error was 0.33 eV (29% of the mean size) in rev-vdW-DF2, 0.49 (43%) in r²SCAN+rVV10, 0.33 (29%) in optB88-vdW and 0.29 (25%) in RPBE. In rev-vdW-DF2, all of them were too strong. RPBE's error is mostly that of NH₃ and two alkanes, which it binds too weakly or not at all. In rev-vdW-DF2, 7 differences between them of over 0.2 eV (0.61 on average) were 25% off, and 100% had the right sign. So rev-vdW-DF2 missed our pass mark (0.2 eV and 25%, with differences under 50% off and 85% right in sign). Trends between faces are barely tested. No measured case had a halogen, a precursor or a large ligand, or was on Mo or a compound. In all 26 whole reactions that were checked against tabulated enthalpies (of metal halides, carbonyls and RuO₄), all four methods put the way from the gaseous precursor to the film too far uphill, by a mean 1.6 to 1.9 eV a molecule (47% to 57% of the mean size). Their spread doesn't show this error, and how it's shared among the steps is unknown."], "members": [{"member": "MnP-type RhSi(011)", "rev-vdW-DF2": -0.09, "r²SCAN+rVV10": -0.11, "optB88-vdW": -0.11, "RPBE": 0.03}, {"member": "Rh(100)", "rev-vdW-DF2": -0.2, "r²SCAN+rVV10": -0.2, "optB88-vdW": -0.21, "RPBE": -0.09}, {"member": "Rh(111)", "rev-vdW-DF2": -0.5, "r²SCAN+rVV10": -0.62, "optB88-vdW": -0.41, "RPBE": -0.34}, {"member": "Rh(211)", "rev-vdW-DF2": -0.25, "r²SCAN+rVV10": -0.31, "optB88-vdW": -0.12, "RPBE": -0.1}, {"member": "RhAl(110)", "rev-vdW-DF2": -0.48, "r²SCAN+rVV10": -0.5, "optB88-vdW": -0.47, "RPBE": -0.55}], "agreement": {"margin": 0.05, "all methods but RPBE": {"on_each_member's_sign": {"agree": 5, "disagree": 0}, "on_each_pair's_order": {"agree": 7, "disagree": 2, "too_close_to_tell": 1}}, "all methods": {"on_each_member's_sign": {"agree": 4, "disagree": 0, "too_close_to_tell": 1}, "on_each_pair's_order": {"agree": 7, "disagree": 2, "too_close_to_tell": 1}}, "r²SCAN+rVV10 against rev-vdW-DF2": {"on_each_member's_sign": {"agree": 5, "disagree": 0}, "on_each_pair's_order": {"agree": 8, "disagree": 0, "too_close_to_tell": 2}, "mean_difference": -0.044, "mean_absolute_difference_as_percent_of_the_mean_size": 14.5, "mean_absolute_difference_in_changes_between_members_as_percent_of_their_mean_size": 25.5}, "optB88-vdW against rev-vdW-DF2": {"on_each_member's_sign": {"agree": 5, "disagree": 0}, "on_each_pair's_order": {"agree": 7, "disagree": 0, "too_close_to_tell": 3}, "mean_difference": 0.04, "mean_absolute_difference_as_percent_of_the_mean_size": 17.1, "mean_absolute_difference_in_changes_between_members_as_percent_of_their_mean_size": 36.4}, "RPBE against rev-vdW-DF2": {"on_each_member's_sign": {"agree": 4, "disagree": 0, "too_close_to_tell": 1}, "on_each_pair's_order": {"agree": 8, "disagree": 0, "too_close_to_tell": 2}, "mean_difference": 0.094, "mean_absolute_difference_as_percent_of_the_mean_size": 40.1, "mean_absolute_difference_in_changes_between_members_as_percent_of_their_mean_size": 45.5}}}, {"quantity": "the barrier, as the rise from the reactants to the highest of them, the top and the products, in eV", "methods_and_checks": ["Plane-wave PAW DFT. rev-vdW-DF2 made the structures and vibrations, from starts that learned potentials proposed, and r²SCAN+rVV10, optB88-vdW and RPBE are single points on those structures. optB88-vdW is close kin to rev-vdW-DF2, so their agreement shows little, and RPBE has no dispersion, so it binds large fragments too weakly. A star marks what is adsorbed. Each fragment is alone in its cell on a clean face, where a film that grows is crowded and rough. Energies are electronic, with no zero-point energy unless they say so. Against 15 barriers of small molecules on Ru, Rh, Ir and NiAl, derived from measurements (three are those of functionals that match molecular beams, one of them RPBE), the mean absolute error was 0.41 eV (46% of the mean size) in rev-vdW-DF2, 0.50 (55%) in r²SCAN+rVV10, 0.35 (39%) in optB88-vdW and 0.16 (18%) in RPBE. On average rev-vdW-DF2 put the 7 from the gas 0.56 eV (77%) too low, the 5 splittings on the surface 0.29 eV (31%) too low and the 3 recombinations 0.28 eV (22%) too high. In rev-vdW-DF2, 29 differences between them of over 0.2 eV (0.87 on average) were 58% off, and 86% had the right sign. So rev-vdW-DF2 missed our pass mark (0.2 eV and 25%, with differences under 50% off and 85% right in sign). RPBE met it. Trends between faces are barely tested. No measured case had a halogen, a precursor or a large ligand, or was on Mo or a silicide. In all 26 whole reactions that were checked against tabulated enthalpies (of metal halides, carbonyls and RuO₄), all four methods put the way from the gaseous precursor to the film too far uphill, by a mean 1.6 to 1.9 eV a molecule (47% to 57% of the mean size). Their spread doesn't show this error, and how it's shared among the steps is unknown."], "members": [{"member": "MnP-type RhSi(011)", "rev-vdW-DF2": 0.75, "r²SCAN+rVV10": 0.74, "optB88-vdW": 0.85, "RPBE": 0.9}, {"member": "Rh(100)", "rev-vdW-DF2": 0.41, "r²SCAN+rVV10": 0.42, "optB88-vdW": 0.43, "RPBE": 0.44}, {"member": "Rh(111)", "rev-vdW-DF2": 0.34, "r²SCAN+rVV10": 0.27, "optB88-vdW": 0.45, "RPBE": 0.49}, {"member": "Rh(211)", "rev-vdW-DF2": 0.56, "r²SCAN+rVV10": 0.59, "optB88-vdW": 0.57, "RPBE": 0.54}, {"member": "RhAl(110)", "rev-vdW-DF2": 0.44, "r²SCAN+rVV10": 0.44, "optB88-vdW": 0.46, "RPBE": 0.36}], "agreement": {"margin": 0.05, "all methods but RPBE": {"on_each_member's_sign": {"agree": 5, "disagree": 0}, "on_each_pair's_order": {"agree": 7, "disagree": 0, "too_close_to_tell": 3}}, "all methods": {"on_each_member's_sign": {"agree": 5, "disagree": 0}, "on_each_pair's_order": {"agree": 6, "disagree": 1, "too_close_to_tell": 3}}, "r²SCAN+rVV10 against rev-vdW-DF2": {"on_each_member's_sign": {"agree": 5, "disagree": 0}, "on_each_pair's_order": {"agree": 9, "disagree": 0, "too_close_to_tell": 1}, "mean_difference": -0.008, "mean_absolute_difference_as_percent_of_the_mean_size": 4.8, "mean_absolute_difference_in_changes_between_members_as_percent_of_their_mean_size": 22.7}, "optB88-vdW against rev-vdW-DF2": {"on_each_member's_sign": {"agree": 5, "disagree": 0}, "on_each_pair's_order": {"agree": 7, "disagree": 0, "too_close_to_tell": 3}, "mean_difference": 0.052, "mean_absolute_difference_as_percent_of_the_mean_size": 10.4, "mean_absolute_difference_in_changes_between_members_as_percent_of_their_mean_size": 28.9}, "RPBE against rev-vdW-DF2": {"on_each_member's_sign": {"agree": 5, "disagree": 0}, "on_each_pair's_order": {"agree": 6, "disagree": 1, "too_close_to_tell": 3}, "mean_difference": 0.046, "mean_absolute_difference_as_percent_of_the_mean_size": 17.2, "mean_absolute_difference_in_changes_between_members_as_percent_of_their_mean_size": 64.9}}}]}